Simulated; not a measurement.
{"film": "amorphous In–Ga–Zn oxide (In:Ga:Zn = 3:1:1)", "defect": "an oxygen vacancy", "method": "Plane-wave PAW DFT in VASP 6.6.1, with the potentials In_d, Ga_d_GW, Zn, O and H, at 450 eV, in a periodic amorphous cell of about 72 metal atoms, made self-consistent at the one k-point (¼, ¼, ¼). Each run begins with a rough one in PBEsol, which in a charged cell gives a BRMIX warning, as it starts from neutral atoms. Every run is a single point at a structure that r²SCAN relaxed in our DFT code, in a cell that a learned potential had quenched. A defect's structure is a minimum from a search about one site. It needn't be the lowest there, nor its charge the stable one. The cell has one defect for about 100 O, and a uniform background cancels any charge. Its O are matched to the perfect film's by the least movement, which also names any vacant site, and a distance from the defect is from the nearest of that site and its H. The O K edge is the absorption of X-rays by one O's 1s electron, in the dipole approximation, as the mean of three polarisations. The cell is made self-consistent, without spin, with a whole 1s electron or half of one taken from that O and from the cell, in the meta-GGA r²SCAN or LAK. With that density held, the empty levels are found at four special k-points. A line's energy is its level, plus the cost in total energy of the whole hole in the same functional, plus one constant for each method, which puts crystalline ZnO's highest peak at 537.6 eV, the median of seven published spectra, which span 1.1 eV. Lines are Gaussians, 1 eV wide at half height, and there are no vibrations or excitations of a second electron. Everything is for 528 to 548 eV. The edge is where the cross-section first reaches 0.25 Mb, the mean energy is weighted by it, and a peak is a maximum that stands out by 3% of the highest. An initial-state shift is the depth of r²SCAN's 1s level with no hole, less the mean in the perfect cell. For that, the levels of the half of the atoms that lie furthest from the defect are aligned with the perfect cell's. The O is the hydroxyl's, or at a vacancy the one within 4 Å whose level the vacancy changes most, up or down. It's compared with the O at the same site of the perfect film. A film's spectrum would be the mean over all its O. The initial-state shifts aren't corrected for the charged defect's periodic images or background. In, Ga and Zn count as bonded to O within 2.65, 2.35 and 2.5 Å, and to H within 2.45, 2.2 and 2.25, and H to O within 1.3.", "film's_making": "The film is modelled by 8 cubic, periodic and stoichiometric cells of 168 atoms, with no surface and no hydrogen of their own. A learned potential cooled each from a melt, at 10 K/ps from 1,900 to 700 K, at no pressure. r²SCAN relaxed the cells to zero pressure, though a cube keeps a shear stress of about 1 GPa, and aged them: it put a vacancy (neutral, and +2) or a proton at each O, or a hydride beside each metal atom, relaxed, undid that and relaxed again, and kept any form that was over 0.04 eV lower with no O–O or metal–metal bond. A wider search can still find lower ones. A sputtered or ALD film isn't made so, and its structure may differ.", "known_errors": "At three sites in r²SCAN with a whole hole, a 3×3×3 mesh in place of the four k-points changed the cross-section by 1% on average, and moved the edge and peaks by at most 0.1 eV, though a faint peak can come or go. No larger cell was tried, and no second code has repeated a spectrum.", "lab_check": "Six measured peaks of crystalline β-Ga₂O₃, In₂O₃ and Mg(OH)₂ were compared with our nearest ones. On the scale that we had fixed beforehand, from the highest peaks of ZnO and MgO, r²SCAN's with a whole hole were 1.0 eV off on average, or 30% of the peaks' spacing, which misses our bar of 15%. That matched different peaks of MgO, so after seeing the spectra we set the scale here on ZnO alone. On it the miss is 0.5 eV (15%) with a whole hole in either functional, which is no fresh test. Half a hole does as well on the oxides, but gives no separate first peak in the hydroxide. The heights weren't checked, and we found no measured spectrum of a film like these or of a defect.", "series": "O K edges: oxygen vacancies in amorphous In–Ga–Zn oxide (In:Ga:Zn = 3:1:1)", "cell": {"name": "cell 7, site 115", "atoms_with_no_defect": "In42 Ga14 Zn14 O98", "side_Å": 12.91, "film's_density_g/cm³": 6.27}, "charge": "+2", "metals_about_the_vacant_site_in_the_perfect_film": "In2Ga", "atoms_within_4_Å_of_the_defect_or_described_below,_by_their_numbers_in_this_cell,_xyz_in_Å": "the vacant site: 0.00 0.00 0.00; O 162: 1.30 -0.66 1.27; Ga 54: -1.10 1.67 -0.70; In 18: -1.03 -1.68 -1.03; In 38: 2.07 0.92 0.15; O 104: -1.56 0.19 -1.71; O 141: -1.30 1.68 1.12; O 122: 0.67 2.13 -0.90; O 144: -2.30 -1.57 0.80; In 5: -2.39 0.17 1.98; O 158: -0.06 -3.17 0.14; O 147: 2.94 -0.30 -1.46; O 131: 0.22 -1.89 -2.75; O 133: 1.79 2.08 1.93; O 143: -0.87 -0.79 3.19; Zn 61: -0.01 2.66 2.13; In 34: 1.40 0.09 3.22; In 4: 1.78 -2.85 1.06; O 129: 0.75 1.00 -3.44; In 29: -1.12 -2.83 2.17; In 17: 1.94 -0.68 -3.17; Ga 52: 1.10 2.62 -2.65; O 102: -2.28 2.89 -1.39", "about_this_form": ["A wider search in r²SCAN has since found a lower form at this site and charge."], "O": "atom 122", "is": "the most changed O within 4 Å", "neighbours_(and_how_many_O_each_metal_has)": "Ga at 1.84 Å (4 O), Ga at 1.86 Å (4 O), In at 2.13 Å (5 O)", "from_the_defect_Å": 2.41, "in_the_perfect_film": "Ga at 1.82 Å (4 O), Ga at 1.89 Å (5 O), In at 2.25 Å (6 O)", "moved_from_there_Å": 0.27, "initial-state_shift_in_r²SCAN_eV": 0.34, "of_which_the_change_from_the_perfect_film_eV": 0.68, "absorption_in_the_perfect_film": {"cross-section_in_Mb_at_every_0.5_eV_from_528_eV": {"r²SCAN, whole hole": "0.00 0.00 0.00 0.00 0.01 0.02 0.06 0.12 0.21 0.35 0.56 0.78 1.02 1.06 0.86 0.73 0.76 0.78 0.70 0.68 0.73 0.74 0.70 0.70 0.72 0.71 0.64 0.56 0.52 0.46 0.38 0.33 0.30 0.29 0.29 0.30 0.31 0.32 0.33 0.34 0.32", "r²SCAN, half a hole": "0.00 0.00 0.00 0.01 0.02 0.05 0.08 0.14 0.22 0.33 0.44 0.64 0.93 1.06 0.92 0.78 0.79 0.83 0.83 0.87 0.89 0.84 0.83 0.89 0.97 0.94 0.82 0.74 0.67 0.57 0.48 0.43 0.40 0.37 0.37 0.37 0.37 0.37 0.38 0.36 0.35", "LAK, whole hole": "0.00 0.00 0.00 0.00 0.01 0.02 0.06 0.12 0.21 0.36 0.56 0.77 1.03 1.06 0.82 0.69 0.73 0.74 0.65 0.63 0.71 0.74 0.70 0.70 0.71 0.68 0.62 0.55 0.50 0.43 0.36 0.32 0.30 0.28 0.28 0.29 0.30 0.31 0.33 0.34 0.32"}, "peaks_in_eV_(and_Mb)": {"r²SCAN, whole hole": "534.3 (1.08), 536.3 (0.79), 538.3 (0.75)", "r²SCAN, half a hole": "534.4 (1.06), 537.9 (0.89), 540.2 (0.98)", "LAK, whole hole": "534.3 (1.09), 536.3 (0.75), 538.4 (0.74)"}, "edge_eV": {"r²SCAN, whole hole": 532.18, "r²SCAN, half a hole": 532.14, "LAK, whole hole": 532.16}, "mean_energy_eV": {"r²SCAN, whole hole": 538.61, "r²SCAN, half a hole": 538.96, "LAK, whole hole": 538.59}}, "absorption_with_the_defect": {"cross-section_in_Mb_at_every_0.5_eV_from_528_eV": {"r²SCAN, whole hole": "0.00 0.00 0.00 0.00 0.00 0.00 0.02 0.06 0.13 0.24 0.42 0.65 0.79 0.91 1.07 1.08 1.03 1.03 1.02 0.86 0.73 0.71 0.75 0.69 0.60 0.52 0.44 0.42 0.41 0.41 0.39 0.34 0.31 0.30 0.29 0.29 0.28 0.28 0.29 0.32 0.34", "r²SCAN, half a hole": "0.00 0.00 0.00 0.00 0.00 0.02 0.05 0.09 0.15 0.25 0.38 0.48 0.58 0.79 0.93 0.96 1.03 1.16 1.24 1.16 1.04 1.01 0.97 0.92 0.83 0.69 0.60 0.56 0.56 0.54 0.47 0.41 0.39 0.38 0.37 0.34 0.32 0.32 0.35 0.37 0.36", "LAK, whole hole": "0.00 0.00 0.00 0.00 0.00 0.00 0.02 0.07 0.14 0.25 0.43 0.65 0.78 0.90 1.06 1.05 0.99 0.99 0.99 0.83 0.69 0.68 0.72 0.67 0.59 0.51 0.42 0.40 0.40 0.40 0.38 0.32 0.29 0.29 0.29 0.28 0.27 0.27 0.28 0.31 0.33"}, "peaks_in_eV_(and_Mb)": {"r²SCAN, whole hole": "535.2 (1.10), 539.0 (0.75)", "r²SCAN, half a hole": "536.9 (1.24)", "LAK, whole hole": "535.2 (1.08), 539.0 (0.72)"}, "edge_eV": {"r²SCAN, whole hole": 532.53, "r²SCAN, half a hole": 532.48, "LAK, whole hole": 532.48}, "mean_energy_eV": {"r²SCAN, whole hole": 538.53, "r²SCAN, half a hole": 538.95, "LAK, whole hole": 538.49}}, "change_from_the_perfect_film_eV": {"edge": {"r²SCAN, whole hole": 0.35, "r²SCAN, half a hole": 0.34, "LAK, whole hole": 0.32}, "mean energy": {"r²SCAN, whole hole": -0.08, "r²SCAN, half a hole": -0.01, "LAK, whole hole": -0.1}}, "run_times": ["r²SCAN ground state, with core levels and field gradients, in VASP, 2 runs (167 to 168 atoms): 625 to 666 s each on 16 vCPUs (Intel Xeon).", "r²SCAN single point with a core hole, and its absorption at that density, in VASP, 2 runs (167 to 168 atoms): 2,400 to 2,554 s each on 16 vCPUs (AMD EPYC).", "r²SCAN single point with half a core hole, and its absorption at that density, in VASP, 2 runs (167 to 168 atoms): 1,400 to 1,917 s each on 16 vCPUs (AMD EPYC).", "LAK single point with a core hole, and its absorption at that density, in VASP, 2 runs (167 to 168 atoms): 2,429 to 2,737 s each on 16 vCPUs (AMD EPYC, Intel Xeon).", "LAK ground state, with core levels and field gradients, in VASP, 2 runs (167 to 168 atoms): 525 to 808 s each on 16 vCPUs (AMD EPYC)."]}